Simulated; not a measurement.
{"formula": "La2W2O9", "space_group": "P-1", "property": "point defect", "of": {"defect": "La on W's site", "site": ["W", "2i", 0.3435, 0.3543, 0.7971]}, "method": {"name": "HSE06 supercell at one k-point, with the atoms held where r²SCAN left them after a search in PBEsol, and corrected for its size", "program": "VASP 6.6.1, with our DFT code for the band gap and the permittivities, and pydefect 0.10.1 for the correction", "known_error": "This sort of defect wasn't checked systematically, but donors' levels deeper than 0.1 eV were 0.3 eV from measured ones on average, and anion vacancies' 0.5 eV."}, "notes": ["Where La has a partly filled d or f shell, its levels are less sure, since its structures and spins are r²SCAN's, and a hybrid too can misplace such a shell.", "The remaining notes are on the crystal's structure and ground state.", "In a wide-gap oxide of Ti, V, Nb, Ta, Mo or W, the gap in r²SCAN is typically 0 to 15% below the measured edge of absorption, by our tests."], "caution": "Some of these results are doubtful; see the notes after them.", "values": {"host_band_gap_eV": 4.49, "stable_charges": null, "transition_levels": [{"charges": "+3/+2", "above_valence_band_eV": 0.73, "below_conduction_band_eV": 3.76}, {"charges": "+2/+1", "above_valence_band_eV": 1.14, "below_conduction_band_eV": 3.34}, {"charges": "+1/-3", "above_valence_band_eV": null, "below_conduction_band_eV": null}]}, "structure": {"cell": {"a": 7.048, "b": 7.292, "c": 7.304, "alpha": 70.42, "beta": 83.41, "gamma": 84.98}, "sites": [["La", "2i", 0.124, 0.4123, 0.2708], ["La", "2i", 0.3427, 0.8486, 0.742], ["W", "2i", 0.2219, 0.9385, 0.2711], ["W", "2i", 0.3435, 0.3543, 0.7971], ["O", "2i", 0.0091, 0.0955, 0.2288], ["O", "2i", 0.1581, 0.7459, 0.4909], ["O", "2i", 0.1545, 0.354, 0.65], ["O", "2i", 0.1818, 0.5282, 0.9038], ["O", "2i", 0.2275, 0.8181, 0.0887], ["O", "2i", 0.3127, 0.0899, 0.4166], ["O", "2i", 0.3564, 0.1973, 0.0544], ["O", "2i", 0.4786, 0.4649, 0.292], ["O", "2i", 0.4873, 0.1542, 0.7233]], "relaxed_in": "r²SCAN", "starting_structure": "a measured one from the Crystallography Open Database"}, "ground_state": {"method": "r²SCAN", "program": "our DFT code", "energy_above_hull_meV_per_atom": 0, "magnetic_order": "none"}, "notes_on_the_results": {"notes": ["Charges from +3 to −3 were calculated, in a supercell of 78 atoms whose images lie 9.7 Å apart. There, at one mean-value k-point, away from Γ, VASP relaxed 23 defect structures with PBEsol, and then, with r²SCAN, the best at each charge that the defect held. A relaxation stops, often at its first step in the second functional, once it is predicted to gain under 4 meV more in the first or 8 meV in the second, and that gain is counted. One that runs out of steps may have up to 50 meV left. The size correction (after Kumagai and Oba) uses a static permittivity of 15 to 39 by axis. Of two sites it is on the one that is lowest at a charge of −3, by 0.32 eV in PBEsol. Its other charges were started only there, and on another site its levels may differ.", "VASP then ran HSE06 on seven of the defect's structures and on the perfect cell, with the atoms held. Those are the states that were stable in r²SCAN or might become so, and the hybrid hasn't tested any other charge. The valence-band top is the perfect cell's highest level, moved by r²SCAN's step from its k-point to the true top, and the gap of 4.5 eV is HSE06's by our DFT code. These values leave out spin–orbit coupling, which narrows the ground state's gap by 0.02 eV.", "The study in r²SCAN has these doubts. The closed shell at a charge of −1 came out unstable beside a stable open one, from whose structure it wasn't started. So a lower form or spin of it may have been missed, and its energy and levels aren't settled. The hybrid ran only on its structures, so a level beside a charge of −1 isn't settled here either.", "As the Fermi level rises through the gap, the defect's charge seems to go from +3 to +2, then +1, then −3. (+3/+2) lies 0.73 eV above the valence-band top and 3.76 eV below the conduction-band bottom. (+2/+1) lies 1.14 eV above the valence-band top and 3.34 eV below the conduction-band bottom. (+1/−3) isn't settled, and came out 1.94 eV above the valence-band top and 2.55 eV below the conduction-band bottom. It takes more than one electron at once (negative U), and there the charge 0 lies 0.02 eV higher, −1 lies 2.07 eV higher and −2 lies 0.37 eV higher.", "Counting from the valence-band top, the study from r²SCAN's energies, in the same gap, has (+3/+2) at 0.55 eV; (+2/+1) at 1.13 eV; (+1/0) at 1.69 eV; (0/−3) at 1.87 eV. Not all of that study's levels are settled.", "At a charge of −3, it has 5 O at 2.23 to 2.40 Å, where W had 5 O at 1.81 to 1.93 Å, and lies 0.4 Å off the site. At a charge of +1, it has 4 O at 2.19 to 2.47 Å, where W had 5 O at 1.81 to 1.93 Å (of which 1 O is now 3.09 Å away), and lies 0.7 Å off the site, and one O atom has moved 1.2 Å away from the defect's site. At a charge of +2, with one unpaired electron and 81% of the atoms' spin on one O, it has 5 O at 2.25 to 2.70 Å, where W had 5 O at 1.81 to 1.93 Å (of which 1 O is now 3.04 Å away), and lies 0.8 Å off the site, and one O atom has moved 1.3 Å away from the defect's site. At a charge of +3, it has 9 O at 2.39 to 2.63 Å, where W had 5 O at 1.81 to 1.93 Å, and lies 1.8 Å off the site, and 2 O atoms have moved 1.4 to 1.6 Å off their sites.", "At a charge of 0, HSE06 leaves a force of 1.3 eV/Å, net of any in the perfect cell, on an atom of a localised state that misses being stable by 0.02 eV, so that state might gain up to some tenths of an eV by relaxing.", "This La has no valence electron left to give once the defect's charge is −3, so at +1 and +3 the further holes are on the host's atoms, some of which may have formed a new bond. Only the nearest neighbours are listed, so longer bonds may be left out.", "In the study in r²SCAN, the last hole at a charge of +3 is bound hardly more deeply, if at all, than one that traps itself in the perfect crystal, which gains 0.83 eV with its self-interaction avoided. So it may belong or pass to the host, and that charge may not be stable. In such a compound of W, HSE06's gap may be too wide as well as too narrow, and the levels' depths err with it.", "Another form of this crystal is 4 meV per atom lower, so this one may be unstable to a distortion that this supercell can't hold."]}, "run_times": {"this_property": ["Our DFT code, r²SCAN single point (26 atoms, 36 k-points): 26 s on 4 vCPUs (Intel Xeon Platinum 8259CL).", "Our DFT code, HSE06 single point with band energies (26 atoms, 3×3×3 k-mesh, bands at 1 k-point): 2.2 min on 16 vCPUs (AMD EPYC).", "Our DFT code, r²SCAN single point with band energies (26 atoms, 60 k-points, bands at 4 k-points): 65 s on 4 vCPUs (Intel Xeon Platinum 8259CL).", "Our DFT code, r²SCAN DFPT Γ-point phonons, permittivity and Born charges with their ground state (26 atoms, 36 k-points, further k-points of its own for the field's response): 6 s on one H100 GPU.", "pydefect, finite-size charge corrections, 32 runs: 2 to 4 s each on 4 vCPUs, summing to 88 s.", "Its runs, timed or not, include those on the perfect crystal, and the semilocal search for the defect's structures."]}}